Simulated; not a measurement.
{"formula": "Ni6IrZn2", "space_group": "C2/m", "property": "Mössbauer parameters", "of": {"nucleus": "193Ir"}, "method": {"name": "r²SCAN", "program": "dft", "known_error": "These runs use the DFT code's usual PAW data, as the ground state did."}, "notes": ["The hyperfine field rests on the calculated magnetic order, leaves out its orbital and dipolar parts, which can be as large, and isn't given as a value. It has hardly been tested at this nucleus, and may be several times off.", "Spin–orbit coupling is left out, which can move the gradients at and beside Ir. In our tests it moved some heavy elements' by next to nothing, and Bi's in Bi₂Se₃ by over half.", "The gradients are those of the magnetic state, whose order, uneven filling of the orbitals or slight distortion can give a site a gradient or an asymmetry that the structure's symmetry forbids."], "caution": "The crystal's structure or ground state is in some doubt; see the notes after the results.", "values": {"sites": {"Ir": {"isomer_shift_mm_per_s": 1.27, "quadrupole_splitting_mm_per_s": 0.74, "Vzz_1e21_V_per_m2": 4.77, "asymmetry": 0.21, "Vzz_axis": "at 12° to its shortest bond (to Ni)", "contact_hyperfine_field_T": null}}}, "structure": {"cell": {"a": 8.283, "b": 2.551, "c": 9.967, "beta": 95.12}, "sites": [["Ni", "4i", 0.1393, 0, 0.4309], ["Ni", "4i", 0.2852, 0, 0.1101], ["Ni", "4i", 0.4314, 0, 0.782], ["Ir", "2a", 0, 0, 0], ["Zn", "4i", 0.1451, 0, 0.6741]], "relaxed_in": "r²SCAN", "starting_structure": "a calculated one from the Alexandria database"}, "ground_state": {"method": "r²SCAN", "program": "dft", "energy_above_hull_meV_per_atom": 87, "magnetic_order": "antiferromagnetic", "kind_of_order_is_decided_in_this_method": false}, "notes_on_the_results": {"notes": ["The parameters are for atoms at rest. Velocities are for the γ ray of 73 keV. The splitting has the sign of eQVzz, for the ground level's tabulated quadrupole moment Q of +751 mb (Stone, IAEA, INDC(NDS)-0833, 2021).", "At Ir the calculation gives a contact hyperfine field of zero.", "By Löwdin's projections in the DFT code, Ir's d orbitals hold 8.01 electrons, and dxy + dx²−y² − (dxz + dyz)/2 − dz² is −0.04, with z along the axis of Vzz. These counts move charge from anions to cations, so they compare only between sites with like neighbours, and to about 0.03 electron. A positive imbalance makes Vzz more positive, but uneven p orbitals, which aren't counted, often outweigh it.", "The isomer shift is against Ir metal, from the density at the nucleus by a straight line that is fitted to the measured shifts of 7 sites. So few sites make the known error itself unsure, and five of them are complex ions, which we calculated in salts of our own choice.", "The remaining notes are on the crystal's structure and ground state.", "The magnetic order is undecided, since the lowest states are too close to rank with confidence. DFT often gives a metal weak moments that the real one lacks, so this one's may not be real."]}, "run_times": {"this_property": ["r²SCAN single point with electric field gradients (9 atoms, 4,050 k-points, spin-polarised): 12 min on 16 vCPUs (Intel Xeon).", "r²SCAN single point with electric field gradients on a coarser k-mesh as a check (9 atoms, 1,800 k-points, spin-polarised): 6.2 min on 16 vCPUs (Intel Xeon).", "r²SCAN single point (9 atoms, 900 k-points, spin-polarised): 2.6 min on 16 vCPUs (AMD EPYC).", "Together these used 5.6 vCPU-hours."]}}